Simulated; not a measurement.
{"formula": "MgGa2SiN4", "space_group": "I-42m", "property": "point defect", "of": {"defect": "Mg vacancy"}, "method": {"name": "r²SCAN supercell at one k-point, searched from several starting structures in PBEsol, corrected for its size, and set against HSE06's band edges", "program": "VASP 6.6.1, with our DFT code for the band edges and the permittivity, and pydefect 0.10.1 for the correction", "known_error": "This sort of defect wasn't checked systematically, but donors' levels deeper than 0.1 eV were 0.4 eV from measured ones on average, and anion vacancies' 0.6 eV, and localised holes were up to 0.8 eV too deep; formation energies were 0.5 eV off for Schottky and Frenkel pairs, nearly all in halides, and a like calculation of neutral oxygen vacancies was 0.8 eV off."}, "notes": ["Charges from +4 to −2 were calculated, in a supercell of 80 atoms whose images lie 9.6 Å apart. There, at one mean-value k-point, away from Γ, VASP relaxed 42 defect structures with PBEsol, and then, with r²SCAN, the best at each charge that the defect held. A relaxation stops, often at its first step in the second functional, once it is predicted to gain under 4 meV more in the first or 8 meV in the second, and that gain is counted. One that runs out of steps may have up to 50 meV left. The size correction (after Kumagai and Oba) uses a static permittivity of 8.8 to 9.5 by axis.", "At a charge of 0 or above, the vacancy's holes can bond the anions around it in many ways. So further starting structures brought those anions together, or moved one towards the empty site. The most promising new structures, if any, were also relaxed in r²SCAN, and count where it finds them clearly lower. A still lower one isn't ruled out.", "The remaining notes are on the crystal's structure and ground state.", "The gap in r²SCAN is typically 20 to 30% too narrow, by our tests."], "caution": "Some of these results are doubtful; see the notes after them.", "values": {"host_band_gap_eV": 4.19, "stable_charges": [1, 0, -1, -2], "further_charges_may_be_stable": true, "transition_levels": [{"charges": "+1/0", "above_valence_band_eV": 1.05, "below_conduction_band_eV": 3.14}, {"charges": "0/-1", "above_valence_band_eV": null, "below_conduction_band_eV": null}, {"charges": "-1/-2", "above_valence_band_eV": 2.08, "below_conduction_band_eV": 2.12, "kind": "hole localised at the defect"}], "formation_energy_with_fermi_level_at_valence_band_top_eV": {"+4": 4.32, "+3": 4.55, "+1": 3.77, "0": 4.83, "-1": 6.29, "-2": 8.36}, "formation_energy_with_fermi_level_in_mid_gap_eV": 4.17, "growth_for_these_energies": {"favours_the_defect": "most", "chemical_potentials_from_elements_at_0_K_eV": {"Mg": -1.8}, "in_equilibrium_with": ["the phases into which the crystal would decompose, in its place", "N₂ gas at 1000 K and 1 bar", "solid MgSiN₂ from the Materials Project", "solid Si₃N₄ from the Materials Project"]}, "opposite_growth": {"chemical_potentials_from_elements_at_0_K_eV": {"Mg": -0.67}, "in_equilibrium_with": ["the phases into which the crystal would decompose, in its place", "elemental Ga", "solid GaN from the Materials Project", "solid Mg₃N₂ from the Materials Project"], "adds_to_formation_energy_eV": 1.13}, "unpaired_electrons": {"+1": 3, "0": 2, "-1": 1, "-2": 0}, "capture_of_a_carrier": {"charge_before": -1, "captures": "electron", "zero_phonon_line_eV": 2.12, "relaxation_energy_eV": 0.69, "mean_phonon_energy_meV": 73, "huang_rhys_factor": 9.5, "classical_barrier_to_nonradiative_capture_eV": 0.73, "emission_peak_if_radiative_eV": 1.42, "emission_width_at_300_K_eV": 0.56}}, "structure": {"cell": {"a": 4.538, "c": 8.505}, "sites": [["Mg", "2a", 0, 0, 0], ["Ga", "4d", 0, 0.5, 0.25], ["Si", "2b", 0, 0, 0.5], ["N", "8i", 0.2211, 0.2211, 0.3793]], "relaxed_in": "r²SCAN", "starting_structure": "a calculated one from the Alexandria database"}, "ground_state": {"method": "r²SCAN", "program": "our DFT code", "energy_above_hull_meV_per_atom": 29, "magnetic_order": "none"}, "notes_on_the_results": {"notes": ["Aligned by the mean electrostatic potential, HSE06's valence-band top lies 0.64 eV below r²SCAN's, and its conduction-band bottom 0.23 eV above r²SCAN's, whose gap is 3.32 eV with the supercell's settings. Unless it is said below, a deep level stays put while those edges move, so its depth changes by that edge's shift.", "The level (0/−1) isn't settled, since if the localised hole comes out too deep, it comes out too near the valence band. The crossing (0/−2) doesn't depend on that, and lies 1.77 eV above the valence-band top. At the level (−1/−2) the hole is localised on a single N (one with 2 Ga and 1 Si neighbours). Its energy is taken from the orbital that it empties, in the distorted cell with that orbital filled, since r²SCAN would spread it out, and moves with the valence-band top from r²SCAN to HSE06.", "At a charge of −2, its 4 nearest N (at first 2.06 Å away) move about 0.1 Å outwards. At a charge of 0, with two unpaired electrons and 66% of the atoms' spin on two N, its 4 nearest N (at first 2.06 Å away) move about 0.1 Å outwards. At a charge of +1, with three unpaired electrons and 73% of the atoms' spin on four N, its 4 nearest N (at first 2.06 Å away) move about 0.15 Å outwards. At a charge of −1 the defect has the localised hole. 66% of its orbital is on one N, with 11% on another N nearby. The first N's bond to Si, of 1.70 Å, lengthens by 0.06 Å, and its 2 bonds to Ga, of 1.89 Å, lengthen by 0.07 Å.", "At a charge of +4 it or the atoms near it can rearrange, but the best such structure that was found misses being stable by 0.54 eV where it comes nearest: one N atom nearby moves 2.3 Å, into the empty site, and then has 3 N at 1.51 to 1.74 Å.", "These energies put the crystal 29 meV per atom above its competing phases of other formulas, which is within the functional's error, so it is taken as level with them, which narrows the chemical potentials' range or fixes them.", "At a charge of −1 the defect can capture an electron from the conduction-band bottom, which frees 2.12 eV. The atoms then move, by 1.4 amu^½ Å in mass-weighted distance, and give 0.69 eV to phonons, so the emission peaks at 1.42 eV. Of that relaxation, 0.22 eV is the correction for the cell's size, mostly for the ions' polarisation beyond it. The motion and its forces are only those within the cell. By the forces that set off that motion, the phonons' mean energy is 73 meV, and so the Huang–Rhys factor is 9.5. That makes the band 0.53 eV wide at half its height in the cold, and 0.56 eV at 300 K. The two states' parabolas cross 0.73 eV up, which is the classical barrier to capture without light. Any error in HSE06's gap passes into these energies. Stiff modes rule the phonons' mean energy, so the Huang–Rhys factor is a lower bound. In our tests in GaN, this method's emission peaks were 0.15 to 0.9 eV too low.", "With the Fermi level at the valence-band top, Ga on Mg's site and a distant vacancy of Ga together cost 1.3 eV less, so there this vacancy may turn into such a pair.", "These numbers aren't settled, and are only for information. Counted from the valence-band top, the runs put the level (0/−1) at 1.46 eV.", "With the Fermi level at the valence-band top, the formation energy is 4.92 eV at a charge of +2. By these runs that charge is never stable, and in a larger cell the defect may not keep it.", "N₂ is taken as no richer than at 1000 K and 1 bar, and all else is at 0 K. With the Fermi level less than 0.01 eV below the conduction-band bottom its energy is below zero, so it would form until it had pushed the Fermi level back.", "The size correction reaches 2.5 eV, so the energy at a charge of +4 is less sure. Each charge's spin was chosen at a k-point that splits degenerate levels, and in PBEsol unless another came close there, so a higher one may be the true one. Only the nearest neighbours are listed, so longer bonds may be left out. HSE06 often makes so wide a gap too narrow, by a few tenths of an eV or, in the widest, by over 2 eV, so levels may lie further from one edge or both than is given, and one just inside the true gap may be missed. The edges' error also passes into the formation energies of charged states, and of those with a shallow or localised carrier."]}, "run_times": {"this_property": ["Our DFT code, r²SCAN single point (8 atoms, 5×5×5 k-mesh): 7 s on 4 vCPUs (AMD EPYC).", "Our DFT code, HSE06 single point with band energies (8 atoms, 75 k-points, bands at 3 k-points): 24 s on 16 vCPUs (AMD EPYC).", "Our DFT code, r²SCAN single point with band energies (8 atoms, 245 k-points, bands at 4 k-points): 8 s on 4 vCPUs (AMD EPYC).", "Our DFT code, r²SCAN DFPT Γ-point phonons, permittivity and Born charges with their ground state (8 atoms, 5×5×5 k-mesh, further k-points of its own for the field's response): 4 s on one H100 GPU.", "pydefect, finite-size charge corrections, 50 runs: 2 to 5 s each on 4 vCPUs, summing to 1.9 min.", "Its runs, timed or not, include those on the perfect crystal, and any on an element, but not those behind its hull of competing phases."]}}